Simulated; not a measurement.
{"formula": "CoRh4Ga5", "space_group": "P4/mmm", "property": "electric field gradients and quadrupole couplings", "method": {"name": "r²SCAN", "program": "dft", "known_error": "In our tests on 74 crystals, none a known magnet or with a U, 83 quadrupole couplings lay typically 10% from the measured ones, but small ones can be far off, and in four salts with nearly degenerate d orbitals Fe's Mössbauer splittings were mostly 1.6 to 3 times too large."}, "notes": ["The gradients are for atoms at rest. Vzz is the tensor's principal value of largest size. A coupling is the size of eQVzz/h, for the isotope's tabulated quadrupole moment Q (Stone, IAEA, INDC(NDS)-0833, 2021). A site's number counts its element's sites in the structure's order.", "The gradients are those of the magnetic state, whose order, uneven filling of the orbitals or slight distortion can give a site a gradient or an asymmetry that the structure's symmetry forbids. Where it makes a site's atoms differ, the largest is given. An NQR line leaves out the hyperfine field of that order, which would split it.", "The remaining notes are on the crystal's structure and ground state.", "r²SCAN can give a metal moments that are too large, or that the real one lacks, and can choose the wrong order."], "caution": "Some of these results are doubtful; see the notes after them.", "structure": {"cell": {"a": 2.976, "c": 14.918}, "sites": [["Co", "1a", 0, 0, 0], ["Rh", "2g", 0, 0, 0.1959], ["Rh", "2g", 0, 0, 0.3988], ["Ga", "1d", 0.5, 0.5, 0.5], ["Ga", "2h", 0.5, 0.5, 0.0909], ["Ga", "2h", 0.5, 0.5, 0.2956]], "relaxed_in": "r²SCAN", "starting_structure": "a calculated one from the Alexandria database"}, "values": {"sites": {"Co": {"Vzz_1e21_V_per_m2": 0.79, "asymmetry": 0.0, "isotope": "59Co", "quadrupole_coupling_size_MHz": 8.01, "highest_NQR_line_MHz": 1.72}, "Rh1": {"Vzz_1e21_V_per_m2": 1.33, "asymmetry": 0.0}, "Rh2": {"Vzz_1e21_V_per_m2": 0.78, "asymmetry": 0.0}, "Ga1": {"Vzz_1e21_V_per_m2": -0.13, "asymmetry": 0.0, "Vzz_axis": "along c", "isotope": "69Ga", "quadrupole_coupling_size_MHz": 0.543, "highest_NQR_line_MHz": 0.272}, "Ga2": {"Vzz_1e21_V_per_m2": -0.74, "asymmetry": 0.0, "Vzz_axis": "along c (towards a neighbouring Ga)", "isotope": "69Ga", "quadrupole_coupling_size_MHz": 3.08, "highest_NQR_line_MHz": 1.54}, "Ga3": {"Vzz_1e21_V_per_m2": -0.2, "asymmetry": 0.0, "Vzz_axis": "along c", "isotope": "69Ga", "quadrupole_coupling_size_MHz": 0.837, "highest_NQR_line_MHz": 0.418}}}, "ground_state": {"method": "r²SCAN", "program": "dft", "energy_above_hull_meV_per_atom": 0, "magnetic_order": "ferromagnetic", "kind_of_order_is_decided_in_this_method": false}, "notes_on_the_results": {"notes": ["At Ga1, a coarser mesh of k-points changes the gradient by 16%.", "By Löwdin's projections, Ga1's p orbital along the axis of Vzz holds 0.72 electrons, and the two across it 0.72 each on average; Ga2's p orbital along the axis of Vzz holds 0.78 electrons, and the two across it 0.77 each on average; Ga3's p orbital along the axis of Vzz holds 0.72 electrons, and the two across it 0.72 each on average. These counts move charge from anions to cations, so they compare only between sites with like neighbours, and to about 0.03 electron. In our tests an imbalance of under 0.2 electron followed the gradient poorly.", "At Co, Rh1 and Rh2, a coarser mesh of k-points may change the gradient by up to a quarter, or by 0.04 × 10²¹ V/m² where it is small.", "The remaining notes are on the crystal's structure and ground state.", "The magnetic order is undecided, since the lowest states are too close to rank with confidence."]}, "run_times": {"this_property": ["r²SCAN single point with electric field gradients, 2 runs (10 atoms, spin-polarised): 72 s (1,350 k-points) and 2.5 min (3,136 k-points) on 16 vCPUs (AMD EPYC).", "r²SCAN single point (10 atoms, 784 k-points, spin-polarised): 53 s on 16 vCPUs (AMD EPYC).", "Together these used 74 vCPU-minutes."]}}